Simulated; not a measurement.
{"formula": "YIrAl5", "space_group": "P4/mmm", "property": "plasma frequency and Fermi velocity", "method": {"name": "r²SCAN", "program": "The DFT code and BoltzTraP2 26.3.1", "known_error": "In our tests on 28 metals, its plasma frequencies missed the measured ones by 13% in the median and were mostly too high, most of all in the magnets Fe and FeSn, at 1.7 and 2.6 times the measured."}, "notes": ["BoltzTraP2 interpolated the bands from 165 irreducible k-points. The sums over the Fermi surface are at 300 K, without spin–orbit coupling. The plasma frequency is Drude's, unscreened. All electrons are taken to have one mean free path λ, which isn't calculated. Correlations that make electrons heavier are left out."], "values": {"plasma_frequency_eV": 4.71, "rms_fermi_velocity_1e5_m_per_s": 8.13, "resistivity_times_mean_free_path_1e-16_ohm_m2": 18.7, "lowest_plasma_frequency_eV": 3.33, "highest_plasma_frequency_eV": 5.27, "resistivity_times_mean_free_path_along_best_axis_1e-16_ohm_m2": 15.1, "resistivity_times_mean_free_path_along_worst_axis_1e-16_ohm_m2": 36.0}, "structure": {"cell": {"a": 4.282, "c": 6.9}, "sites": [["Y", "1a", 0, 0, 0], ["Ir", "1b", 0, 0, 0.5], ["Al", "1c", 0.5, 0.5, 0], ["Al", "4i", 0, 0.5, 0.3061]], "relaxed_in": "r²SCAN", "starting_structure": "a calculated one from the Alexandria database"}, "ground_state": {"method": "r²SCAN", "program": "dft", "energy_above_hull_meV_per_atom": 25, "magnetic_order": "none"}, "notes_on_the_results": {"notes": ["The plasma frequency is 5.27 eV in the ab plane and 3.33 along c, with a root mean square of 4.71. On their own k-mesh, these sums have 0.23 states per eV and atom at the Fermi level.", "The resistivity times λ is 15.1 × 10⁻¹⁶ Ω m² in the ab plane and 36.0 along c, with a harmonic mean of 18.7."]}, "run_times": {"this_property": ["r²SCAN single point with band energies, 2 runs (7 atoms, 384 k-points): 7 s (bands at 72 k-points) and 12 s (bands at 165 k-points) on 4 vCPUs (AMD EPYC).", "r²SCAN single point with band energies (7 atoms, 384 k-points, bands at 320 k-points): 9 s on 16 vCPUs (AMD EPYC).", "BoltzTraP2, band interpolation and Boltzmann transport, 2 runs (7 atoms, 4 bands): 8 s (165 irreducible k-points) and 10 s (72 irreducible k-points) on 4 vCPUs (AMD EPYC).", "Together these used 4.9 vCPU-minutes."]}}